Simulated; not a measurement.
{"formula": "C14H18BrNO4S", "space_group": "P2_1", "property": "band gap", "method": {"name": "HSE06, without phonons or spin–orbit coupling, but for the values that name the coupling", "program": "dft", "known_error": "In our tests on crystals of molecules or rare-gas atoms, HSE06's gap was 2 to 4.6 eV narrower than our G₀W₀'s and 3.8 narrower than one measured band gap, though 0.3 above one edge of absorption."}, "notes": ["HSE06's band edges were sought on its k-mesh, at points where the ground state's bands lie at or near their edges, and where its own levels pointed to a narrower gap. So a place that symmetry doesn't fix is usually taken from those bands, and is only rough.", "Coordinates of k are in the reciprocal axes of the conventional cell."], "structure": {"cell": {"a": 6.459, "b": 14.882, "c": 7.934, "beta": 96.68}, "sites": [["C", "2a", 0.0408, 0, 0.4133], ["C", "2a", 0.0163, 0.4725, 0.8895], ["C", "2a", 0.1108, 0.0013, 0.253], ["C", "2a", 0.0672, 0.755, 0.4518], ["C", "2a", 0.1812, 0.0276, 0.5681], ["C", "2a", 0.1043, 0.7503, 0.6447], ["C", "2a", 0.1627, 0.4714, 0.5725], ["C", "2a", 0.2169, 0.4433, 0.871], ["C", "2a", 0.2651, 0.2462, 0.9646], ["C", "2a", 0.2924, 0.443, 0.7137], ["C", "2a", 0.3226, 0.7758, 0.719], ["C", "2a", 0.3307, 0.6723, 0.9777], ["C", "2a", 0.3579, 0.7676, 0.9122], ["C", "2a", 0.4715, 0.6593, 0.1403], ["H", "2a", 0.0001, 0.7974, 0.7003], ["H", "2a", 0.04, 0.9718, -0.0126], ["H", "2a", 0.0994, 0.2537, 0.5913], ["H", "2a", 0.17, 0.0998, 0.5909], ["H", "2a", 0.065, 0.6835, 0.6889], ["H", "2a", 0.1394, 0.9941, 0.6816], ["H", "2a", 0.1297, 0.8168, 0.4034], ["H", "2a", 0.1394, 0.6984, 0.3936], ["H", "2a", 0.1683, 0.6628, 0.9986], ["H", "2a", 0.2672, 0.0241, 0.2389], ["H", "2a", 0.2179, 0.4695, 0.4488], ["H", "2a", 0.3443, 0.0129, 0.555], ["H", "2a", 0.2431, 0.8115, 0.9611], ["H", "2a", 0.3602, 0.8435, 0.6795], ["H", "2a", 0.3715, 0.6228, 0.8854], ["H", "2a", 0.4493, 0.4198, 0.702], ["H", "2a", 0.4431, 0.7088, 0.2368], ["H", "2a", 0.4624, 0.5921, 0.1922], ["O", "2a", 0.0855, 0.2677, 0.9709], ["O", "2a", 0.275, 0.4224, 0.1989], ["O", "2a", 0.3138, 0.1686, 0.8951], ["O", "2a", 0.4178, 0.9537, 0.9503], ["N", "2a", 0.4331, 0.3018, 0.0185], ["S", "2a", 0.3819, 0.4112, 0.0513], ["Br", "2a", 0.4637, 0.2024, 0.3818]], "relaxed_in": "r²SCAN+rVV10", "starting_structure": "a measured one from the Crystallography Open Database"}, "values": {"band_gap_eV": 5.23, "gap_type": "indirect, but nearly direct", "valence_top_at": "zone-boundary point k = (0.5, 0, −0.5)", "conduction_bottom_at": "zone-boundary point k = (0.5, 0, 0)", "least_direct_gap_eV": 5.25, "least_direct_gap_at": "near k = (0.33, 0, −0.19)", "band_gap_with_spin_orbit_eV": 5.22}, "ground_state": {"method": "r²SCAN+rVV10", "program": "dft", "energy_above_hull_meV_per_atom": 213, "band_gap_eV": 4.39, "magnetic_order": "none"}, "notes_on_the_results": {"notes": ["The gap with spin–orbit coupling is HSE06's, less the 0.01 eV that the coupling takes from the gap in r²SCAN on this structure."]}, "run_times": {"this_property": ["HSE06 single point with band energies (78 atoms, 8 k-points, bands at 6 k-points): 57 s on 32 vCPUs (Intel Xeon).", "r²SCAN single point, 2 runs (78 atoms): 25 s (18 k-points) and 76 s (60 k-points) on 16 vCPUs (Intel Xeon).", "r²SCAN single point with band energies, 2 runs (78 atoms, 18 k-points): 75 s (bands at 46 k-points) and 94 s (bands at 47 k-points) on 16 vCPUs (Intel Xeon).", "r²SCAN+SOC single point with band energies (78 atoms, 18 k-points, with a search for the band edges over many further k-points): 7.4 min on 16 vCPUs (Intel Xeon).", "Together these used 3.7 vCPU-hours.", "Of these, the runs added for a study of the band edges with spin–orbit coupling (methods run: r²SCAN, r²SCAN+SOC) used 3.2 vCPU-hours.", "A calculation may also rest on runs that weren't added for it."]}}